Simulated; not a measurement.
{"formula": "ZrCrPd14", "space_group": "P4/mmm", "property": "magnetic ground state among collinear orders", "method": {"name": "r²SCAN", "program": "dft", "known_error": "On metals of V to Ni other than oxides and halides in our tests, it told rightly whether a magnet has a net moment or is an antiferromagnet in 82 of 96, made strong magnets' net moments 14% too large on average, and gave moments to 13 of 22 that have no magnetic order. Its competing phases and elements may have used any of our builds. Put on one zero, their energies agreed within 0.13 meV per atom in nine of ten, but about one magnetic run in fifty ended in another state."}, "notes": ["The moments are spins alone, and a site's is that within a sphere whose radius is about 0.4 of its atom's shortest bond.", "r²SCAN puts the magnetic metals Cr, Fe and Co too low in energy beside many of their compounds, so one that has been made can seem unstable, most of all where that element is among its competing phases.", "Plain r²SCAN's moments in the antiferromagnetic metals that we tested were about right where the measured ones are large, but 1 to 2 μB too high where those are about 2 μB or less. Plain r²SCAN also gives moments, small or large, to many metals that have no magnetic order."], "caution": "Some of these results are doubtful; see the notes after them.", "values": {"magnetic_order": "antiferromagnetic", "kind_of_order_is_decided_in_this_method": true, "net_moment_μB_per_formula_unit": 0.0, "site_moments_μB": {"Cr": [3.34, -3.34]}, "list_of_orders": [{"order": "the ground state's order (spins opposed in none of the Cr–Cr pairs at 5.56 Å and all at 7.87 Å)", "energy_meV_per_magnetic_atom": -32}, {"order": "spins opposed in half of the Cr–Cr pairs at 5.56 Å and none at 7.87 Å", "energy_meV_per_magnetic_atom": -17.1}, {"order": "spins opposed in half of the Cr–Cr pairs at 5.56 Å and all at 7.87 Å", "energy_meV_per_magnetic_atom": -8.2}, {"order": "spins opposed in all of the Cr–Cr pairs at 5.56 Å and all at 7.87 Å", "energy_meV_per_magnetic_atom": -7.2}, {"order": "parallel spins", "energy_meV_per_magnetic_atom": 0}]}, "structure": {"cell": {"a": 5.555, "c": 7.869}, "sites": [["Zr", "1a", 0, 0, 0], ["Cr", "1c", 0.5, 0.5, 0], ["Pd", "1b", 0, 0, 0.5], ["Pd", "1d", 0.5, 0.5, 0.5], ["Pd", "2e", 0, 0.5, 0.5], ["Pd", "2f", 0, 0.5, 0], ["Pd", "8r", 0.2511, 0.2511, 0.2474]], "relaxed_in": "r²SCAN", "starting_structure": "a calculated one from the Alexandria database"}, "ground_state": {"method": "r²SCAN", "program": "dft", "energy_above_hull_meV_per_atom": 22}, "notes_on_the_results": {"notes": ["By their coarse meshes of k-points, the list's energies can be several meV off.", "Spins are parallel out to 5.56 Å, and opposed in 1/3 of the Cr–Cr pairs at 7.86 Å and in all at 9.63 Å. The spins form alternating (001) layers, 7.9 Å apart.", "This is the lowest state found from six collinear starts. The list's distances and energies, per Cr, are from rougher runs with fewer k-points, on the structure relaxed from parallel spins. With the full k-points, and relaxed only where that promised a gain, this state lies 32 meV per Cr below parallel spins. Relaxing this order promised next to no gain, so its structure is the one to which the parallel start relaxed. The list leaves out further states, from +6.0 up."]}}